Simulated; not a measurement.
{"material": "amorphous SiO₂/largely crystalline HfO₂ with an oxide layer of 50% La and 50% Na", "family": "dipole layers between amorphous silica and largely crystalline hafnia", "design": {"dopant": "Na", "codopant": "La", "share": 50}, "added_cations_1e14_per_cm2": {"La": 3.63, "Na": 3.63}, "method": "Learned potentials made this structure. NEP89 quenched the two films, and PET-MAD relaxed them, and then, with every mass set to 25 u, melted the middle of the stack at 5000 K, held it at 3200 K for 4.5 ps, cooled it to 1400 K in 9 ps and then to 100 K, and relaxed it. r²SCAN at 500 eV (PAW, Γ point, dipole correction) then relaxed it for up to 12 steps, towards 0.12 eV/Å. Atoms tagged 0 stayed where the potentials put them, and those tagged 2 moved as one body. The undoped stacks' and crystalline oxides' values were calculated beforehand in the DFT code, with the same PAW files. A threshold shift is the vacuum step of a blank, which is the same stack with a layer of HfO₂, less this stack's.", "check_against_measurements": "This method missed its check: for six elements, differences between mean shifts were 0.32 V off, where 0.25 was allowed and predicting no change gives 0.44. That supports a large change's direction, and not its size. The other quantities are unchecked. No measured shift was compared for Na.", "limits": "There is no silicon channel, gate metal or fixed charge, and the layer was put at the interface by hand. The potentials have no explicit long-range electrostatics. PET-MAD's energies favour large dipoles more than r²SCAN's do, so it probably exaggerates differences between layers. The slab's free faces can set its gap. The melt's height is fixed by an assumed volume for each oxide, which the added thickness mostly repeats.", "note": "This is one small glass. Its step scatters from glass to glass by 0.6 to 1.2 V, depending on the layer, so only the mean of many is a prediction. A state's shares are as the DFT code divides it among the atoms, and another division would give other shares.", "zero_of_the_shifts": "The blank only adds HfO₂ to HfO₂, which should shift nothing, yet its vacuum step lies 0.26 ± 0.05 V from that of the stack with no layer, for an unknown cause. So the zero of these shifts is unsure by about that much, and those from the blank were mostly more negative than the measured ones.", "threshold_shift_of_all_cells_V": {"mean": -1.167, "standard_error": 0.083, "cells": 125, "mean_from_the_stack_with_no_layer": -0.897}, "r2SCAN": {"vacuum_step_hafnia_less_silica_eV": -0.951, "slab_gap_eV": 4.15, "highest_filled_state_shares": {"Si": 0.05, "O": 0.94, "Hf": 0.0, "La": 0.0, "Na": 0.01}, "lowest_empty_state_shares": {"Si": 0.01, "O": 0.38, "Hf": 0.39, "La": 0.22, "Na": 0.0}, "threshold_shift_V": -0.649, "largest_force_left_eV_per_angstrom": 0.105, "dopants": {"La": {"effective_coordination_number": 5.11, "oxygen_bond_angstrom": 2.405, "share_of_its_oxygens_on_Si": 0.58, "share_of_its_oxygens_on_Hf": 0.63}, "Na": {"effective_coordination_number": 4.13, "oxygen_bond_angstrom": 2.368, "share_of_its_oxygens_on_Si": 0.94, "share_of_its_oxygens_on_Hf": 0.12}}, "Si_O_Si_bridges": 39, "oxygens_on_one_Si": 18, "O_O_bonds": 0}, "structure_from_the_learned_potentials": {"cell_angstrom": [10.5, 10.5, 29.0], "elements": "Si Si Si Si O Si O O O O O O O O Si O Si O O O O Si Si O Si O Si Si O Si O Si O O Si O O Si Si O Si O O O Si O Si O O O O O O O O Si O O O Si O O O O O O Si O O O Si O O O O Hf Hf Hf O O Hf O Hf O Hf O O Hf O O Hf Hf O O Hf Hf O O Hf Hf O O O O Hf O O Hf O Hf O O Hf O O O O O O O Hf O O O O Hf Hf O O O O O Hf Hf O O O O O O O O Hf Hf O O La O Na O O La Na Na Na La La O O O", "tags": "1011010101001010100110011001000000101001000111001101111100101101010111101222222221111221111221211111112211122121212122121112112122111222121222221111111111111111", "positions_angstrom": [[5.803, 0.008, 13.548], [0.029, 0.477, 6.374], [4.355, 1.098, 11.104], [1.482, 1.079, 10.05], [0.359, 4.674, 5.734], [10.118, 3.491, 10.725], [9.82, 3.483, 7.756], [8.988, 8.94, 12.467], [0.684, 6.24, 7.944], [6.713, 9.875, 12.317], [0.181, 1.954, 5.722], [3.672, 9.9, 8.026], [0.051, 7.422, 10.183], [10.15, 7.222, 5.745], [4.466, 3.898, 9.724], [7.643, 7.976, 5.823], [10.302, 6.153, 9.334], [6.54, 6.491, 7.621], [8.519, 3.264, 5.454], [5.289, 7.968, 9.276], [1.395, 6.863, 16.168], [5.299, 6.483, 8.633], [2.772, 0.63, 7.424], [5.868, 3.807, 15.027], [8.227, 10.119, 11.656], [7.267, 3.893, 7.676], [9.726, 9.904, 8.894], [2.848, 0.657, 16.323], [4.418, 3.445, 8.125], [9.18, 8.419, 6.25], [9.658, 9.838, 5.574], [4.358, 3.107, 6.554], [4.987, 6.878, 5.543], [2.139, 1.494, 8.652], [9.735, 5.135, 13.185], [1.559, 10.446, 6.582], [4.734, 0.957, 12.69], [0.732, 6.16, 6.314], [6.57, 6.749, 6.033], [4.958, 10.421, 10.193], [3.713, 6.039, 6.205], [9.44, 8.628, 7.869], [3.912, 6.239, 7.809], [4.958, 2.542, 10.577], [4.151, 9.182, 9.467], [5.805, 5.954, 13.252], [8.556, 4.02, 8.631], [9.779, 0.637, 7.818], [3.025, 8.536, 10.342], [0.724, 8.345, 13.553], [2.232, 6.563, 5.812], [0.526, 2.2, 10.657], [5.529, 5.239, 9.68], [8.749, 4.784, 14.462], [8.65, 3.243, 10.034], [9.736, 7.796, 13.316], [7.074, 5.351, 5.383], [8.817, 5.601, 8.954], [8.697, 1.073, 12.072], [9.993, 3.36, 6.145], [9.725, 3.782, 12.289], [2.712, 0.957, 11.103], [3.708, 4.437, 5.857], [0.593, 10.222, 9.791], [3.584, 1.677, 6.466], [0.373, 4.798, 10.162], [7.146, 3.866, 6.051], [3.32, 4.468, 10.665], [9.24, 7.432, 14.868], [8.516, 9.893, 10.034], [2.95, 6.268, 16.155], [5.812, 2.971, 5.821], [7.781, 10.452, 19.892], [0.814, 6.538, 23.564], [7.818, 6.538, 23.557], [4.318, 10.419, 22.087], [6.067, 2.584, 23.187], [7.817, 10.421, 22.088], [6.067, 4.054, 21.795], [9.569, 6.583, 21.602], [9.566, 2.583, 23.194], [5.21, 8.079, 18.6], [10.215, 2.059, 16.726], [5.863, 2.775, 18.092], [10.385, 5.559, 15.802], [6.068, 6.582, 21.602], [9.568, 4.054, 21.803], [7.801, 3.886, 18.257], [3.285, 5.4, 14.855], [4.409, 5.337, 19.974], [5.117, 9.022, 16.854], [7.818, 5.169, 22.084], [7.813, 3.731, 23.615], [7.033, 8.318, 16.609], [0.817, 5.171, 22.09], [5.903, 2.228, 16.127], [4.362, 0.393, 19.974], [0.769, 5.477, 19.848], [9.438, 1.275, 19.574], [2.568, 0.964, 19.283], [9.365, 0.27, 17.783], [0.426, 3.704, 15.972], [2.564, 1.334, 21.605], [2.566, 9.307, 21.803], [8.025, 9.166, 18.147], [9.89, 2.902, 18.565], [7.726, 2.477, 19.741], [0.815, 10.421, 22.09], [6.069, 1.331, 21.604], [6.051, 6.498, 19.369], [2.563, 6.585, 21.606], [2.688, 2.872, 19.15], [4.317, 5.17, 22.086], [8.08, 2.714, 16.517], [4.319, 6.536, 23.56], [9.196, 6.464, 12.44], [9.566, 9.306, 21.798], [4.318, 3.729, 23.613], [1.579, 1.242, 17.229], [6.068, 9.303, 21.798], [6.138, 1.227, 19.396], [4.001, 7.509, 16.126], [7.913, 5.229, 19.908], [0.816, 1.289, 23.565], [6.486, 5.418, 17.712], [9.5, 6.515, 19.305], [2.567, 2.583, 23.19], [9.798, 8.099, 18.037], [7.816, 8.98, 23.615], [0.814, 8.981, 23.615], [9.95, 0.869, 15.137], [2.987, 5.41, 17.525], [2.613, 4.798, 19.307], [2.566, 7.834, 23.191], [4.318, 8.978, 23.614], [0.817, 3.731, 23.617], [9.23, 5.422, 17.559], [7.817, 1.288, 23.564], [7.774, 7.702, 19.507], [4.316, 1.287, 23.559], [2.567, 4.056, 21.801], [9.566, 1.334, 21.608], [6.067, 7.832, 23.187], [9.566, 7.832, 23.188], [6.622, 1.074, 14.502], [6.333, 0.147, 17.64], [8.581, 2.237, 13.936], [0.626, 5.447, 13.865], [2.404, 6.424, 9.928], [5.167, 9.471, 14.6], [2.274, 10.148, 15.239], [0.282, 9.192, 15.861], [6.976, 6.814, 11.429], [1.173, 8.809, 11.395], [3.147, 8.493, 13.957], [4.308, 4.383, 13.204], [6.748, 6.108, 15.287], [3.517, 10.309, 17.581], [0.786, 0.322, 19.931], [3.968, 1.72, 15.853]]}, "structure_after_r2SCAN": {"cell_angstrom": [10.5, 10.5, 29.0], "elements": "Si Si Si Si O Si O O O O O O O O Si O Si O O O O Si Si O Si O Si Si O Si O Si O O Si O O Si Si O Si O O O Si O Si O O O O O O O O Si O O O Si O O O O O O Si O O O Si O O O O Hf Hf Hf O O Hf O Hf O Hf O O Hf O O Hf Hf O O Hf Hf O O Hf Hf O O O O Hf O O Hf O Hf O O Hf O O O O O O O Hf O O O O Hf Hf O O O O O Hf Hf O O O O O O O O Hf Hf O O La O Na O O La Na Na Na La La O O O", "tags": "1011010101001010100110011001000000101001000111001101111100101101010111101222222221111221111221211111112211122121212122121112112122111222121222221111111111111111", "positions_angstrom": [[5.928, -0.093, 13.478], [0.029, 0.477, 6.374], [4.424, 1.086, 11.077], [1.512, 1.087, 10.066], [0.359, 4.674, 5.734], [10.14, 3.488, 10.688], [9.82, 3.483, 7.756], [9.216, 9.139, 12.468], [0.684, 6.24, 7.944], [6.783, 9.66, 12.257], [0.181, 1.954, 5.722], [3.672, 9.9, 8.026], [0.088, 7.403, 10.189], [10.15, 7.222, 5.745], [4.477, 3.897, 9.706], [7.643, 7.976, 5.823], [10.31, 6.145, 9.326], [6.54, 6.491, 7.621], [8.519, 3.264, 5.454], [5.311, 7.973, 9.265], [1.643, 6.865, 16.006], [5.299, 6.483, 8.633], [2.772, 0.63, 7.424], [6.142, 3.661, 14.784], [8.256, 10.13, 11.616], [7.267, 3.893, 7.676], [9.726, 9.904, 8.894], [3.075, 0.606, 16.112], [4.418, 3.445, 8.125], [9.18, 8.419, 6.25], [9.658, 9.838, 5.574], [4.358, 3.107, 6.554], [4.987, 6.878, 5.543], [2.139, 1.494, 8.652], [9.74, 5.243, 13.074], [1.559, 10.446, 6.582], [4.885, 0.896, 12.63], [0.732, 6.16, 6.314], [6.57, 6.749, 6.033], [5.021, 10.434, 10.133], [3.713, 6.039, 6.205], [9.44, 8.628, 7.869], [3.912, 6.239, 7.809], [4.99, 2.555, 10.579], [4.183, 9.19, 9.454], [5.838, 5.973, 13.134], [8.556, 4.02, 8.631], [9.779, 0.637, 7.818], [3.088, 8.55, 10.372], [0.886, 8.327, 13.442], [2.232, 6.563, 5.812], [0.571, 2.202, 10.726], [5.523, 5.234, 9.667], [8.852, 4.854, 14.398], [8.68, 3.204, 10.001], [9.861, 7.873, 13.251], [7.074, 5.351, 5.383], [8.817, 5.601, 8.954], [8.478, 1.16, 11.942], [9.993, 3.36, 6.145], [9.687, 3.875, 12.205], [2.777, 0.953, 11.086], [3.708, 4.437, 5.857], [0.592, 10.251, 9.794], [3.584, 1.677, 6.466], [0.405, 4.773, 10.098], [7.146, 3.866, 6.051], [3.326, 4.445, 10.652], [9.416, 7.517, 14.812], [8.519, 9.849, 10.008], [3.152, 6.177, 15.989], [5.812, 2.971, 5.821], [8.041, 10.363, 19.677], [1.074, 6.446, 23.346], [8.078, 6.445, 23.339], [4.577, 10.326, 21.868], [6.326, 2.491, 22.969], [8.077, 10.328, 21.87], [6.326, 3.962, 21.576], [9.829, 6.49, 21.383], [9.826, 2.491, 22.975], [5.351, 7.974, 18.452], [10.493, 2.094, 16.502], [6.089, 2.707, 17.923], [10.584, 5.612, 15.647], [6.328, 6.489, 21.383], [9.827, 3.962, 21.585], [8.053, 3.82, 18.074], [3.365, 5.266, 14.696], [4.666, 5.23, 19.769], [5.297, 8.929, 16.711], [8.077, 5.076, 21.866], [8.073, 3.639, 23.396], [7.2, 8.236, 16.465], [1.077, 5.078, 21.871], [6.106, 2.141, 15.982], [4.616, 0.304, 19.764], [1.011, 5.388, 19.652], [9.704, 1.182, 19.339], [2.82, 0.88, 19.083], [9.604, 0.199, 17.541], [0.637, 3.751, 15.742], [2.823, 1.242, 21.386], [2.826, 9.214, 21.585], [8.262, 9.095, 17.947], [10.172, 2.827, 18.375], [7.999, 2.382, 19.519], [1.075, 10.329, 21.872], [6.328, 1.239, 21.386], [6.275, 6.423, 19.172], [2.823, 6.493, 21.388], [2.946, 2.78, 18.942], [4.577, 5.077, 21.867], [8.321, 2.652, 16.348], [4.578, 6.443, 23.341], [9.146, 6.596, 12.403], [9.826, 9.213, 21.58], [4.577, 3.636, 23.394], [1.8, 1.184, 17.01], [6.327, 9.211, 21.579], [6.389, 1.154, 19.2], [4.313, 7.318, 15.947], [8.166, 5.151, 19.714], [1.076, 1.196, 23.346], [6.71, 5.33, 17.526], [9.749, 6.455, 19.12], [2.826, 2.49, 22.972], [10.044, 8.039, 17.861], [8.075, 8.887, 23.396], [1.073, 8.888, 23.397], [10.178, 0.941, 14.914], [3.179, 5.32, 17.356], [2.855, 4.705, 19.135], [2.825, 7.741, 22.973], [4.577, 8.886, 23.395], [1.077, 3.639, 23.399], [9.469, 5.362, 17.396], [8.077, 1.196, 23.345], [7.995, 7.622, 19.28], [4.576, 1.194, 23.34], [2.827, 3.963, 21.582], [9.826, 1.242, 21.389], [6.327, 7.739, 22.969], [9.826, 7.74, 22.969], [6.816, 0.913, 14.418], [6.539, 0.078, 17.451], [8.664, 2.292, 13.842], [0.675, 5.552, 13.656], [2.4, 6.421, 10.002], [5.269, 9.374, 14.509], [2.512, 10.098, 15.027], [0.5, 9.246, 15.73], [6.844, 7.203, 11.488], [1.214, 8.845, 11.344], [3.276, 8.357, 13.769], [4.444, 4.303, 13.047], [6.841, 6.094, 15.154], [3.73, 10.248, 17.375], [1.042, 0.221, 19.712], [4.178, 1.689, 15.666]]}, "run_times": ["melt and quench of 2 cells with the learned potential PET-MAD, 64 runs (160 atoms): 2,275 to 6,032 s each on 4 vCPUs (AMD EPYC, Intel Xeon).", "r²SCAN relaxation, 125 runs (160 atoms): 146 to 963 s each on 16 vCPUs (AMD EPYC, Intel Xeon).", "HSE06 single point, 4 runs (160 atoms): 442 to 851 s each on 16 vCPUs (AMD EPYC, Intel Xeon)."]}